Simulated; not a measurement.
{"formula": "Ca4Mg[B4O6(OH)6](CO3)2", "space_group": "C2/m", "property": "band gap", "method": {"name": "HSE06, without phonons or spin–orbit coupling, but for the values that name the coupling", "program": "dft"}, "notes": ["Coordinates of k are in the reciprocal axes of the conventional cell."], "structure": {"cell": {"a": 17.286, "b": 8.53, "c": 4.447, "beta": 101.37}, "sites": [["Ca", "8j", 0.1569, 0.2332, 0.1442], ["Mg", "2a", 0, 0, 0], ["H", "4i", 0.2181, 0, 0.6795], ["H", "8j", 0.0073, 0.3968, 0.2105], ["B", "4h", 0, 0.2288, 0.5], ["B", "4i", 0.099, 0, 0.6141], ["C", "4i", 0.3101, 0, 0.2546], ["O", "4i", 0.1025, 0, 0.303], ["O", "4i", 0.1803, 0, 0.8139], ["O", "4i", 0.3532, 0, 0.0503], ["O", "8j", 0.0455, 0.3271, 0.3255], ["O", "8j", 0.0569, 0.138, 0.7189], ["O", "8j", 0.2128, 0.3679, 0.6491]], "relaxed_in": "r²SCAN+rVV10", "starting_structure": "a measured one from the Crystallography Open Database"}, "values": {"band_gap_eV": 6.74, "gap_type": "indirect", "valence_top_at": "zone-boundary point k = (1, 0, −0.5)", "conduction_bottom_at": "Γ", "least_direct_gap_eV": 6.93, "least_direct_gap_at": "Γ", "band_gap_with_spin_orbit_eV": 6.74}, "ground_state": {"method": "r²SCAN+rVV10", "program": "dft", "energy_above_hull_meV_per_atom": 32, "band_gap_eV": 5.41, "magnetic_order": "none"}, "notes_on_the_results": {"notes": ["Spin–orbit coupling doesn't change the gap in r²SCAN on this structure, and so is taken not to change HSE06's."], "on_the_method": {"known_error": "In our tests on 19 crystals other than halides to which it gave over 6 eV, HSE06 missed the measured gap, mostly an edge of absorption, by 0.65 eV on average, and was usually too narrow."}}, "run_times": {"this_property": ["HSE06 single point with band energies (35 atoms, 30 k-points, bands at 4 k-points): 41 s on 16 vCPUs (AMD EPYC).", "r²SCAN single point (35 atoms, 32 k-points): 20 s on 4 vCPUs (AMD EPYC).", "r²SCAN single point (35 atoms, 135 k-points): 13 s on 16 vCPUs (AMD EPYC).", "r²SCAN single point with band energies, 3 runs (35 atoms, 32 k-points): from 8 s (bands at 10 k-points) to 14 s (bands at 79 k-points) on 16 vCPUs (AMD EPYC), summing to 33 s.", "r²SCAN+SOC single point with band energies (35 atoms, 32 k-points, with a search for the band edges over many further k-points): 30 s on 16 vCPUs (AMD EPYC).", "Together these used 33 vCPU-minutes.", "Of these, the runs added for a study of the band edges with spin–orbit coupling (methods run: r²SCAN, r²SCAN+SOC) used 22 vCPU-minutes.", "A calculation may also rest on runs that weren't added for it."]}}